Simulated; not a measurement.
{"formula": "Cu2ReCl6", "space_group": "R-3", "property": "one free layer's structure and bands, and the energy to peel it off the crystal", "method": {"name": "r²SCAN+rVV10, with HSE06 for the gap that is marked so", "program": "dft", "known_error": "Layers with moments or a Hubbard U are all but untested against measurement, and in our tests of r²SCAN+rVV10 on others its exfoliation energies lay within the wide scatter of measurements for three crystals and 35% under the one measurement for a fourth, the gaps of 11 monolayers were on average a fifth narrower than tunnelling spectra give on a substrate (which itself narrows them), and the ionisation energies of three dichalcogenides were within 0.15 eV of the usual values on a substrate, so that with the narrow gaps their affinities came out 0.4 to 0.6 eV too large, while wide-gap BN's ionisation energy was 1.5 eV too small. Those tests were all without HSE06."}, "notes": ["The gap is called direct or indirect in the zone of the layer's magnetic cell.", "Here k is in the reciprocal vectors of the layer's cell.", "The layer's other figures leave out spin–orbit coupling.", "The free layer keeps the order of spins that it has within the crystal, and no other was tried.", "The crystal's spins or orbitals distort it. The bulk structure given here averages that out, but the layer keeps it, and its strain and contacts are counted from the distorted crystal.", "The layer was relaxed with about 14 Å of vacuum between its images, keeping its symmetry, and wasn't tested for distortions or unstable vibrations. Its cell is converged to about 0.3% by its stress, with any steps made between relaxations in fixed cells.", "The space group and the ground state are the bulk crystal's, as are the sizes of the errors in the later notes, though their warnings about the method hold for the layer too.", "The remaining notes are on the crystal's structure and ground state.", "r²SCAN binds monovalent Cu in halides too weakly against divalent Cu and the metal, by 0.3 to 0.5 eV for each Cu atom in our tests against measurement. So it makes the real CuCl, CuBr and CuI unstable, and halides with less Cu too stable.", "Without a U, the gap in r²SCAN+rVV10 of a compound with moments on an open d shell can be several times too narrow.", "The magnetic orders were compared without spin–orbit coupling, which is strong on Re, and can change which is lowest.", "r²SCAN+rVV10 can choose the wrong magnetic order, or give one to a crystal that really has none."], "caution": "Some of these results are doubtful; see the notes after them.", "structure": {"free_layer": {"layer_group_in_its_standard_setting": "p-1", "cell": {"a": 6.234, "b": 10.729, "gamma": 90.17}, "columns": ["element", "x", "y", "height_Å", "moment_within_its_sphere_μB"], "atoms": [["Cu", 0.2473, 0.4152, -1.128, -0.03], ["Cu", 0.7473, 0.9152, -1.128, 0.03], ["Cu", 0.2527, 0.0848, 1.128, -0.03], ["Cu", 0.7527, 0.5848, 1.128, 0.03], ["Re", 0.25, 0.75, 0.0, 1.72], ["Re", 0.75, 0.25, 0.0, -1.72], ["Cl", 0.3936, 0.9084, -1.394, 0.04], ["Cl", 0.8936, 0.4084, -1.394, -0.04], ["Cl", 0.4415, 0.2435, -1.388, -0.04], ["Cl", 0.9415, 0.7435, -1.388, 0.04], ["Cl", 0.4121, 0.5981, -1.387, 0.04], ["Cl", 0.9121, 0.0981, -1.387, -0.04], ["Cl", 0.0879, 0.9019, 1.387, 0.04], ["Cl", 0.5879, 0.4019, 1.387, -0.04], ["Cl", 0.0585, 0.2565, 1.388, -0.04], ["Cl", 0.5585, 0.7565, 1.388, 0.04], ["Cl", 0.1064, 0.5916, 1.394, 0.04], ["Cl", 0.6064, 0.0916, 1.394, -0.04]], "relaxed_in": "r²SCAN+rVV10"}, "bulk_crystal": {"cell": {"a": 6.192, "c": 17.182}, "sites": [["Cu", "6c", 0, 0, 0.2563], ["Re", "3a", 0, 0, 0], ["Cl", "18f", 0.0182, 0.3189, 0.0807]], "relaxed_in": "r²SCAN+rVV10", "starting_structure": "a guess, made by putting other elements into another crystal's structure, and relaxing or resizing it with learned potentials"}}, "values": {"exfoliation_energy_meV_per_Å2": 18.4, "exfoliation_energy_meV_per_atom": 68, "layer_band_gap_eV": 1.07, "layer_gap_is_direct": null, "layer_least_direct_gap_eV": 1.13, "layer_least_direct_gap_at": "k = (0.5, 0)", "layer_band_gap_hse06_eV": 2.26, "layer_band_gap_with_spin_orbit_eV": 0.94, "layer_ionisation_energy_eV": 5.95, "layer_electron_affinity_eV": 4.87, "layer_magnetic_order": "antiferromagnetic", "layer_thickness_between_outermost_nuclei_Å": 2.79, "layer_strain_when_freed_percent": {"least": 0.3, "greatest": 0.4}, "layer_spacing_in_the_crystal_Å": 5.73, "shortest_contact_between_layers_Å": 3.56}, "ground_state": {"method": "r²SCAN+rVV10", "program": "dft", "energy_above_hull_meV_per_atom": 26, "magnetic_order": "antiferromagnetic"}, "notes_on_the_results": {"notes": ["The layer's gap comes out indirect, with its valence top at k = (0, 0.5) and its conduction bottom at k = (0.5, −0.5), but by under 0.1 eV, too little for the method to settle.", "In HSE06, by the DFT code, at the same positions and without spin–orbit coupling, the layer's gap is 2.26 eV. The crystal's gap in HSE06 is 2.14 eV.", "In the DFT code's r²SCAN+rVV10, the layer's gap is 0.94 eV with spin–orbit coupling and 1.07 eV without. The run with the coupling was started with the spins along the layer's normal.", "The cell given is the layer's magnetic one, with 2 times the area of its chemical cell.", "The shortest contact between the crystal's layers is Cu–Cl, which may be partly a chemical bond, unlike those in the van der Waals crystals of our tests.", "The remaining notes are on the crystal's structure and ground state.", "A non-collinear magnetic order, of which none was calculated, is likely to be lower.", "In its magnetic order, a distortion strains the crystal by up to 0.3% and shifts atoms by up to 0.02 Å, which is averaged out in the structure that is given."]}, "run_times": {"this_property": ["r²SCAN+rVV10 single point, 8 runs (18 atoms, spin-polarised): from 13 s (105 k-points) to 31 s (12 k-points, cell with vacuum) on 16 vCPUs, summing to 3.2 min.", "r²SCAN+rVV10 relaxation in a fixed cell, 5 runs (18 atoms, 15 k-points, spin-polarised, cell with vacuum): from 19 s to 31 s (both of those: 4 steps) on 16 vCPUs (Intel Xeon), summing to 2.1 min.", "r²SCAN+rVV10 single point with band energies, 5 runs (18 atoms, spin-polarised, cell with vacuum): from 32 s (6 k-points, bands at 13 k-points) to 1.8 min (12 k-points, bands at 79 k-points) on 16 vCPUs (Intel Xeon), summing to 5.9 min.", "HSE06 single point with band energies (18 atoms, 4 k-points, bands at 3 k-points, spin-polarised, cell with vacuum): 60 s on 32 vCPUs (Intel Xeon).", "HSE06 single point with band energies (18 atoms, 18 k-points, bands at 5 k-points, spin-polarised): 43 s on 16 vCPUs (AMD EPYC).", "r²SCAN+rVV10+SOC single point with band energies, 2 runs (18 atoms, 6 k-points, cell with vacuum): 67 s (bands at 13 k-points) and 85 s (with a search for the band edges over many further k-points) on 16 vCPUs (Intel Xeon).", "Together these used 4.4 vCPU-hours."]}}